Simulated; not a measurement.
{"formula": "Li2SnF6", "space_group": "P4_2/mnm", "property": "effective masses", "method": {"name": "r²SCAN without spin–orbit coupling or phonons, as the bare bands' conductivity masses, averaged over each edge's carriers at 300 K", "program": "The DFT code and BoltzTraP2 26.3.1", "known_error": "We have no test on bands as narrow as its holes', whose masses depend strongly on the functional, and whose real carriers often hop as small polarons, while in our tests the electrons' masses of 12 semiconductors were 8% off HSE06's."}, "notes": ["A carrier's mass is the harmonic mean over directions.", "The distance to the next band is the least at one k-point, among the states within 0.1 eV of the edge.", "The remaining notes are on the crystal's structure and ground state.", "The gap of a halide in r²SCAN is typically 25 to 35% too narrow, by our tests."], "structure": {"cell": {"a": 4.695, "c": 9.132}, "sites": [["Li", "4e", 0, 0, 0.3387], ["Sn", "2a", 0, 0, 0], ["F", "4f", 0.2982, 0.2982, 0], ["F", "8j", 0.3021, 0.3021, 0.3387]], "relaxed_in": "r²SCAN", "starting_structure": "a calculated one from the Materials Cloud three-dimensional crystals database, as copied in the data set Massive Atomic Diversity"}, "values": {"electron_mass_mₑ": 0.81, "electron_masses_by_direction_mₑ": {"in the ab plane": 0.82, "along c": 0.79}, "electron_density_of_states_mass_mₑ": 0.8, "effective_density_of_conduction_states_at_300_K_per_cm3": 1.8e+19, "conduction_bottom_at": "Γ", "distance_to_the_next_conduction_band_eV": 0.86, "hole_mass_mₑ": 3.8, "hole_masses_by_direction_mₑ": {"in the ab plane": 3.5, "along c": 4.4}, "hole_density_of_states_mass_mₑ": 3.4, "effective_density_of_valence_states_at_300_K_per_cm3": 1.6e+20, "valence_top_at": "Γ", "distance_to_the_next_valence_band_eV": 0.07}, "ground_state": {"method": "r²SCAN", "program": "dft", "energy_above_hull_meV_per_atom": 10, "magnetic_order": "none"}, "notes_on_the_results": {"notes": ["The remaining notes are on the crystal's structure and ground state.", "The crystal lies 10 meV per atom above another structure of this formula, one from the Materials Project in space group P-31m."]}, "run_times": {"this_property": ["r²SCAN single point with band energies (18 atoms, 75 k-points, bands at 40 k-points): 11 s on 4 vCPUs (AMD EPYC).", "r²SCAN single point with band energies, 4 runs (18 atoms, 75 k-points): from 7 s (bands at 70 k-points) to 12 s (bands at 320 k-points) on 16 vCPUs (AMD EPYC), summing to 37 s.", "BoltzTraP2, band interpolation and Boltzmann transport (18 atoms, 7 bands, 168 irreducible k-points): 5 s on 4 vCPUs (Intel Xeon).", "Together these used 11 vCPU-minutes."]}}